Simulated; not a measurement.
{"formula": "YBiSe3", "space_group": "P2_1/m", "property": "point defect", "of": {"defect": "Y on Bi's site"}, "method": {"name": "DD-RSH-CAM supercell at one k-point, with the atoms held where r²SCAN+rVV10 left them after a search in PBEsol, and corrected for its size", "program": "VASP 6.6.1, with our DFT code for the band gap and the permittivities, and pydefect 0.10.1 for the correction"}, "notes": ["Charges from +2 to −2 were calculated, in a supercell of 50 atoms whose images lie 10.9 Å apart. There, at one mean-value k-point, away from Γ, VASP relaxed 17 defect structures with PBEsol, and then, with r²SCAN+rVV10, the best at each charge that the defect held. A relaxation stops, often at its first step in the second functional, once it is predicted to gain under 4 meV more in the first or 8 meV in the second, and that gain is counted. One that runs out of steps may have up to 50 meV left. The size correction (after Kumagai and Oba) uses a static permittivity of 12 to 38 by axis.", "An electron that might trap itself beside it wasn't sought. This Y has no valence electron left to give once the defect's charge is 0, so at +2 the further holes are on the host's atoms. Only the nearest neighbours are listed, so longer bonds may be left out.", "The remaining notes are on the crystal's structure and ground state.", "Without spin–orbit coupling, the gap in r²SCAN+rVV10 of a compound of Pb, Bi or Po can be far wider than the real one, as it is in PbTe and Bi₂Te₃.", "With spin–orbit coupling a gap in r²SCAN+rVV10 is usually too narrow, so it needn't be nearer the real one than the gap without."], "caution": "Some of these results are doubtful; see the notes after them.", "structure": {"cell": {"a": 7.117, "b": 4.118, "c": 10.389, "beta": 100.81}, "sites": [["Y", "2e", 0.235, 0.25, 0.4784], ["Bi", "2e", 0.3505, 0.25, 0.8555], ["Se", "2e", 0.5559, 0.25, 0.3531], ["Se", "2e", 0.748, 0.25, -0.0154], ["Se", "2e", 0.9761, 0.25, 0.6638]], "relaxed_in": "r²SCAN+rVV10", "starting_structure": "a calculated one from the Alexandria database"}, "values": {"host_band_gap_eV": 2.05, "stable_charges": null, "transition_levels": [{"charges": "+2/0", "above_valence_band_eV": null, "below_conduction_band_eV": null}]}, "ground_state": {"method": "r²SCAN+rVV10", "program": "our DFT code", "energy_above_hull_meV_per_atom": 36, "magnetic_order": "none"}, "notes_on_the_results": {"notes": ["VASP then ran DD-RSH-CAM on two of the defect's structures and on the perfect cell, with the atoms held. Those are the states that were stable in r²SCAN or might become so, and the hybrid hasn't tested any other charge. The valence-band top is the perfect cell's highest level, moved by r²SCAN's step from its k-point to the true top, and the gap of 2.1 eV is DD-RSH-CAM's by our DFT code. These values leave out spin–orbit coupling, which narrows the ground state's gap by 0.78 eV. DD-RSH-CAM's share of exact exchange falls from 100% at short range to 12% at long range, which is the inverse of the crystal's electronic permittivity, and is half way between at 0.4 Å.", "As the Fermi level rises through the gap, the defect's charge seems to go from +2 to 0. (+2/0) isn't settled: at a charge of +1, its electron might trap itself in so polar a crystal, and no distortion that would trap it was calculated. Whatever that state's energy, the charges +2 and 0 cross 0.09 eV above the valence-band top and 1.96 eV below the conduction-band bottom. The charge of 0 may not be stable at all, since the state at a charge of +1 may lie lower. No negative state was found to be stable in the gap.", "Counting from the valence-band top, the study from r²SCAN+rVV10's energies, in HSE06's gap of 1.9 eV, has no level in the gap.", "At a charge of 0, it has 6 Se at 2.81 to 2.98 Å, where Bi had 6 Se at 2.82 to 3.15 Å. At a charge of +2, it has 6 Se at 2.82 to 2.95 Å, where Bi had 6 Se at 2.82 to 3.15 Å, and lies 0.5 Å off the site, and 2 Se atoms have moved 0.9 Å off their sites, and two Se have formed a bond of 2.39 Å."], "on_the_method": {"known_error": "This sort of defect wasn't checked systematically, but donors' levels deeper than 0.1 eV were 0.4 eV from measured ones on average, and anion vacancies' 0.2 eV."}}, "run_times": {"this_property": ["Our DFT code, r²SCAN DFPT permittivity and Born charges with their ground state (10 atoms, 48 k-points, further k-points of its own for the field's response): 46 s on 16 vCPUs (AMD EPYC).", "Our DFT code, RPA@r²SCAN dielectric matrix at one q-point with its ground state (10 atoms, 2 k-points, 1,248 empty bands, 150 eV screening cutoff): 42 s on 16 vCPUs (Intel Xeon).", "Our DFT code, DD-RSH-CAM single point (10 atoms, 36 k-points): 1.7 min on 16 vCPUs (Intel Xeon).", "Our DFT code, DD-RSH-CAM's screened stand-in single point with band energies (10 atoms, 36 k-points, bands at 5 k-points): 1.9 min on 16 vCPUs (AMD EPYC).", "Our DFT code, r²SCAN single point, 2 runs (10 atoms): 10 s (36 k-points) and 18 s (144 k-points) on 4 vCPUs (AMD EPYC).", "Our DFT code, r²SCAN single point with band energies (10 atoms, 36 k-points, bands at 89 k-points): 8 s on 16 vCPUs (AMD EPYC).", "Our DFT code, r²SCAN single point with band energies, 2 runs (10 atoms, 36 k-points): 14 s (bands at 19 k-points) and 16 s (bands at 41 k-points) on 4 vCPUs (AMD EPYC).", "Our DFT code, HSE06 single point with band energies (10 atoms, 36 k-points, bands at 5 k-points): 2.4 min on 16 vCPUs (AMD EPYC).", "Our DFT code, r²SCAN single point with band energies (10 atoms, 72 k-points, bands at 4 k-points): 16 s on 4 vCPUs (AMD EPYC).", "Our DFT code, r²SCAN DFPT Γ-point phonons, permittivity and Born charges with their ground state (10 atoms, 48 k-points, further k-points of its own for the field's response): 1.7 min on 16 vCPUs (AMD EPYC).", "pydefect, finite-size charge corrections, 18 runs: 2 to 6 s each on 4 vCPUs, summing to 57 s.", "Its runs, timed or not, include those on the perfect crystal, and the semilocal search for the defect's structures."]}}